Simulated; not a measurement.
{"material": "amorphous Zr₀.₇Y₀.₃O₁.₈₅ on GaN", "family": "amorphous insulators on GaN and silicon carbide", "design": {"channel": "GaN", "host": "Zr", "guest": "Y", "share": 0.3, "nitrogen": 0}, "what": "one periodic stack of amorphous Zr₀.₇Y₀.₃O₁.₈₅ and GaN(0001), with two interfaces", "formula": "Ga120Y12Zr28H18N120O83", "method": "Quenched from the melt with the learned potential PET-MAD, and partly relaxed in r²SCAN with the channel's inner planes held. The barriers use this stack's line-up, HSE06 edges for the channel, and dielectric-dependent PBE0 edges for the vibrating glass. The channel is two mirrored halves, whose backs are capped with hydrogen and face each other across a gap.", "check_against_measurements": {"summary": "Barriers for holes were compared with 18 photoemission values from three groups, mostly of simple oxides on GaN. A change of insulator within one group's values was 0.63 eV off, against 1.03 eV for predicting no change, but among the metal oxides alone it was hardly better than predicting no change. Barriers for electrons failed the same check (1.6 eV off, no better than no change), and oxynitrides, the interface's own dipole and the other properties are unchecked.", "properties": {"barrier for holes": {"bar": "missed, with an error in a change of 0.63 eV, where 0.5 was allowed and predicting no change gives 1.03", "least_change_taken_as_resolved": "0.65 eV"}}, "failed": {"barrier for electrons": "an error in a change of 1.63 eV, against a bar of 0.50 and 1.60 for predicting no change"}}, "known_limit": "Against 12 measured cases on GaN and SiC, ten of this method's conduction edges were within about 0.8 eV, as often high as low. MgO's was about 3 eV too low, and that of an oxide of Al and Ti 1.5 eV too high. So a change in the barrier for electrons between insulators was no better than predicting none.", "caveats": ["By our own rule, a cell is partly crystallised if its cations' strongest Bragg peak is over half a perfect crystal's. Glassy ones have 0.15 to 0.4 of it, and some lie between.", "The hybrid's gaps of these glasses can miss those of real films by about 2 eV either way. Silica's is 9.9 eV against a measured 8.9 (Afanas'ev and Stesmans, 2000), and MgO's barriers on GaN are 2.3 eV for holes and 0.1 for electrons, against a measured 1.2 and 2.8 (Supardan and colleagues, 2019)."], "against_photoemission": "This very pair wasn't compared. In the check's ZrO₂ on GaN, the insulator's conduction edge over the channel's valence edge is 0.32 eV below one group's measured value, and the barrier for holes is 0.75 eV above one group's measured value. This design may miss by another amount.", "quench_ps": 13.8, "partly_crystallised": false, "strongest_bragg_peak_of_the_cations": 0.411, "barriers_ev": {"electrons": 1.6, "holes": 1.023}, "r2scan_gap_at_one_k_point_ev": 2.083, "largest_force_left_ev_angstrom": 0.075, "structure_from_learned_potential": {"lattice_angstrom": [[9.567, 5.524, 0.0], [-9.567, 5.524, 0.0], [0.0, 0.0, 47.258]], "sites_fractional": [["Ga", 0.0109, 0.5038, 0.5939], ["Ga", 0.1718, 0.8364, 0.5935], ["Ga", 0.0025, 0.9998, 0.5853], ["Ga", 0.169, 0.3345, 0.5933], ["Ga", 0.3389, 0.6727, 0.5929], ["Ga", 0.3394, 0.1704, 0.5939], ["Ga", 0.5045, 0.5041, 0.5925], ["Ga", 0.6696, 0.8356, 0.5937], ["Ga", 0.5033, 0.0013, 0.5962], ["Ga", 0.6646, 0.3347, 0.5947], ["Ga", 0.8381, 0.6671, 0.5918], ["Ga", 0.839, 0.1727, 0.5953], ["N", 0.1715, 0.6709, 0.5794], ["N", 0.3398, 0.0041, 0.5807], ["N", 0.1702, 0.1678, 0.5799], ["N", 0.3359, 0.5027, 0.5802], ["N", 0.5057, 0.8383, 0.5802], ["N", 0.5029, 0.3372, 0.5791], ["N", 0.6717, 0.6714, 0.5794], ["N", 0.8362, 0.004, 0.5803], ["N", 0.6691, 0.1677, 0.5817], ["N", 0.8384, 0.4989, 0.5809], ["N", 0.0054, 0.8347, 0.5789], ["N", 0.0028, 0.3333, 0.5797], ["Ga", 0.1669, 0.6667, 0.5386], ["Ga", 0.3351, 0.0008, 0.5393], ["Ga", 0.1695, 0.1691, 0.5379], ["Ga", 0.3339, 0.5007, 0.5388], ["Ga", 0.5004, 0.8344, 0.5389], ["Ga", 0.501, 0.334, 0.5385], ["Ga", 0.6669, 0.6673, 0.5385], ["Ga", 0.8315, 0.0008, 0.5381], ["Ga", 0.6663, 0.1665, 0.5398], ["Ga", 0.8338, 0.4986, 0.5392], ["Ga", 0.0009, 0.8316, 0.5374], ["Ga", 0.9998, 0.3331, 0.5388], ["N", 0.0, 0.5, 0.5252], ["N", 0.1667, 0.8333, 0.5252], ["N", 0.0, 0.0, 0.5252], ["N", 0.1667, 0.3333, 0.5252], ["N", 0.3333, 0.6667, 0.5252], ["N", 0.3333, 0.1667, 0.5252], ["N", 0.5, 0.5, 0.5252], ["N", 0.6667, 0.8333, 0.5252], ["N", 0.5, 0.0, 0.5252], ["N", 0.6667, 0.3333, 0.5252], ["N", 0.8333, 0.6667, 0.5252], ["N", 0.8333, 0.1667, 0.5252], ["Ga", 0.0, 0.5, 0.4838], ["Ga", 0.1667, 0.8333, 0.4838], ["Ga", 0.0, 0.0, 0.4838], ["Ga", 0.1667, 0.3333, 0.4838], ["Ga", 0.3333, 0.6667, 0.4838], ["Ga", 0.3333, 0.1667, 0.4838], ["Ga", 0.5, 0.5, 0.4838], ["Ga", 0.6667, 0.8333, 0.4838], ["Ga", 0.5, 0.0, 0.4838], ["Ga", 0.6667, 0.3333, 0.4838], ["Ga", 0.8333, 0.6667, 0.4838], ["Ga", 0.8333, 0.1667, 0.4838], ["N", 0.1667, 0.6667, 0.4703], ["N", 0.3333, 1.0, 0.4703], ["N", 0.1667, 0.1667, 0.4703], ["N", 0.3333, 0.5, 0.4703], ["N", 0.5, 0.8333, 0.4703], ["N", 0.5, 0.3333, 0.4703], ["N", 0.6667, 0.6667, 0.4703], ["N", 0.8333, 1.0, 0.4703], ["N", 0.6667, 0.1667, 0.4703], ["N", 0.8333, 0.5, 0.4703], ["N", 0.0, 0.8333, 0.4703], ["N", 1.0, 0.3333, 0.4703], ["Ga", 0.1667, 0.6667, 0.4288], ["Ga", 0.3333, 1.0, 0.4288], ["Ga", 0.1667, 0.1667, 0.4288], ["Ga", 0.3333, 0.5, 0.4288], ["Ga", 0.5, 0.8333, 0.4288], ["Ga", 0.5, 0.3333, 0.4288], ["Ga", 0.6667, 0.6667, 0.4288], ["Ga", 0.8333, 1.0, 0.4288], ["Ga", 0.6667, 0.1667, 0.4288], ["Ga", 0.8333, 0.5, 0.4288], ["Ga", 0.0, 0.8333, 0.4288], ["Ga", 1.0, 0.3333, 0.4288], ["N", 0.0, 0.5, 0.4153], ["N", 0.1667, 0.8333, 0.4153], ["N", 0.0, 0.0, 0.4153], ["N", 0.1667, 0.3333, 0.4153], ["N", 0.3333, 0.6667, 0.4153], ["N", 0.3333, 0.1667, 0.4153], ["N", 0.5, 0.5, 0.4153], ["N", 0.6667, 0.8333, 0.4153], ["N", 0.5, 0.0, 0.4153], ["N", 0.6667, 0.3333, 0.4153], ["N", 0.8333, 0.6667, 0.4153], ["N", 0.8333, 0.1667, 0.4153], ["Ga", 0.0, 0.5, 0.3739], ["Ga", 0.1667, 0.8333, 0.3739], ["Ga", 0.0, 0.0, 0.3739], ["Ga", 0.1667, 0.3333, 0.3739], ["Ga", 0.3333, 0.6667, 0.3739], ["Ga", 0.3333, 0.1667, 0.3739], ["Ga", 0.5, 0.5, 0.3739], ["Ga", 0.6667, 0.8333, 0.3739], ["Ga", 0.5, 0.0, 0.3739], ["Ga", 0.6667, 0.3333, 0.3739], ["Ga", 0.8333, 0.6667, 0.3739], ["Ga", 0.8333, 0.1667, 0.3739], ["N", 0.1667, 0.6667, 0.3603], ["N", 0.3333, 1.0, 0.3603], ["N", 0.1667, 0.1667, 0.3603], ["N", 0.3333, 0.5, 0.3603], ["N", 0.5, 0.8333, 0.3603], ["N", 0.5, 0.3333, 0.3603], ["N", 0.6667, 0.6667, 0.3603], ["N", 0.8333, 1.0, 0.3603], ["N", 0.6667, 0.1667, 0.3603], ["N", 0.8333, 0.5, 0.3603], ["N", 0.0, 0.8333, 0.3603], ["N", 1.0, 0.3333, 0.3603], ["H", 0.3333, 1.0, 0.3388], ["H", 0.1667, 0.1667, 0.3388], ["H", 0.3333, 0.5, 0.3388], ["H", 0.5, 0.8333, 0.3388], ["H", 0.6667, 0.6667, 0.3388], ["H", 0.6667, 0.1667, 0.3388], ["H", 0.8333, 0.5, 0.3388], ["H", 0.0, 0.8333, 0.3388], ["H", 1.0, 0.3333, 0.3388], ["Ga", 0.9991, 0.5008, 0.9977], ["Ga", 0.1634, 0.832, 0.0002], ["Ga", 0.9975, 0.9981, 0.0002], ["Ga", 0.1654, 0.3342, 0.0001], ["Ga", 0.3325, 0.6641, 0.0009], ["Ga", 0.3303, 0.1658, 0.9974], ["Ga", 0.4959, 0.4976, 0.0016], ["Ga", 0.6631, 0.8291, 0.0013], ["Ga", 0.4964, 0.9993, 0.9996], ["Ga", 0.6667, 0.3348, 0.9991], ["Ga", 0.8286, 0.6631, 0.0022], ["Ga", 0.8294, 0.1624, 0.0003], ["N", 0.165, 0.6652, 0.0133], ["N", 0.3308, 0.0009, 0.0128], ["N", 0.166, 0.1662, 0.0128], ["N", 0.3303, 0.4979, 0.0145], ["N", 0.4968, 0.834, 0.0138], ["N", 0.4973, 0.3297, 0.0129], ["N", 0.6619, 0.6635, 0.0149], ["N", 0.8316, 0.9976, 0.0139], ["N", 0.6633, 0.1663, 0.013], ["N", 0.8321, 0.4972, 0.0137], ["N", 0.9969, 0.8318, 0.0139], ["N", 0.9972, 0.3315, 0.0127], ["Ga", 0.166, 0.6661, 0.0545], ["Ga", 0.3332, 0.0006, 0.0543], ["Ga", 0.1673, 0.1668, 0.0544], ["Ga", 0.3328, 0.4997, 0.0554], ["Ga", 0.4994, 0.8337, 0.055], ["Ga", 0.4996, 0.3321, 0.0544], ["Ga", 0.6661, 0.6663, 0.0556], ["Ga", 0.8336, 1.0, 0.055], ["Ga", 0.6661, 0.1668, 0.0546], ["Ga", 0.8335, 0.499, 0.0548], ["Ga", 0.0, 0.8335, 0.055], ["Ga", 0.9998, 0.3336, 0.0543], ["N", 0.0, 0.5, 0.0685], ["N", 0.1667, 0.8333, 0.0685], ["N", 0.0, 0.0, 0.0685], ["N", 0.1667, 0.3333, 0.0685], ["N", 0.3333, 0.6667, 0.0685], ["N", 0.3333, 0.1667, 0.0685], ["N", 0.5, 0.5, 0.0685], ["N", 0.6667, 0.8333, 0.0685], ["N", 0.5, 0.0, 0.0685], ["N", 0.6667, 0.3333, 0.0685], ["N", 0.8333, 0.6667, 0.0685], ["N", 0.8333, 0.1667, 0.0685], ["Ga", 0.0, 0.5, 0.1099], ["Ga", 0.1667, 0.8333, 0.1099], ["Ga", 0.0, 0.0, 0.1099], ["Ga", 0.1667, 0.3333, 0.1099], ["Ga", 0.3333, 0.6667, 0.1099], ["Ga", 0.3333, 0.1667, 0.1099], ["Ga", 0.5, 0.5, 0.1099], ["Ga", 0.6667, 0.8333, 0.1099], ["Ga", 0.5, 0.0, 0.1099], ["Ga", 0.6667, 0.3333, 0.1099], ["Ga", 0.8333, 0.6667, 0.1099], ["Ga", 0.8333, 0.1667, 0.1099], ["N", 0.1667, 0.6667, 0.1235], ["N", 0.3333, 1.0, 0.1235], ["N", 0.1667, 0.1667, 0.1235], ["N", 0.3333, 0.5, 0.1235], ["N", 0.5, 0.8333, 0.1235], ["N", 0.5, 0.3333, 0.1235], ["N", 0.6667, 0.6667, 0.1235], ["N", 0.8333, 1.0, 0.1235], ["N", 0.6667, 0.1667, 0.1235], ["N", 0.8333, 0.5, 0.1235], ["N", 0.0, 0.8333, 0.1235], ["N", 1.0, 0.3333, 0.1235], ["Ga", 0.1667, 0.6667, 0.1649], ["Ga", 0.3333, 1.0, 0.1649], ["Ga", 0.1667, 0.1667, 0.1649], ["Ga", 0.3333, 0.5, 0.1649], ["Ga", 0.5, 0.8333, 0.1649], ["Ga", 0.5, 0.3333, 0.1649], ["Ga", 0.6667, 0.6667, 0.1649], ["Ga", 0.8333, 1.0, 0.1649], ["Ga", 0.6667, 0.1667, 0.1649], ["Ga", 0.8333, 0.5, 0.1649], ["Ga", 0.0, 0.8333, 0.1649], ["Ga", 1.0, 0.3333, 0.1649], ["N", 0.0, 0.5, 0.1784], ["N", 0.1667, 0.8333, 0.1784], ["N", 0.0, 0.0, 0.1784], ["N", 0.1667, 0.3333, 0.1784], ["N", 0.3333, 0.6667, 0.1784], ["N", 0.3333, 0.1667, 0.1784], ["N", 0.5, 0.5, 0.1784], ["N", 0.6667, 0.8333, 0.1784], ["N", 0.5, 0.0, 0.1784], ["N", 0.6667, 0.3333, 0.1784], ["N", 0.8333, 0.6667, 0.1784], ["N", 0.8333, 0.1667, 0.1784], ["Ga", 0.0, 0.5, 0.2198], ["Ga", 0.1667, 0.8333, 0.2198], ["Ga", 0.0, 0.0, 0.2198], ["Ga", 0.1667, 0.3333, 0.2198], ["Ga", 0.3333, 0.6667, 0.2198], ["Ga", 0.3333, 0.1667, 0.2198], ["Ga", 0.5, 0.5, 0.2198], ["Ga", 0.6667, 0.8333, 0.2198], ["Ga", 0.5, 0.0, 0.2198], ["Ga", 0.6667, 0.3333, 0.2198], ["Ga", 0.8333, 0.6667, 0.2198], ["Ga", 0.8333, 0.1667, 0.2198], ["N", 0.1667, 0.6667, 0.2334], ["N", 0.3333, 1.0, 0.2334], ["N", 0.1667, 0.1667, 0.2334], ["N", 0.3333, 0.5, 0.2334], ["N", 0.5, 0.8333, 0.2334], ["N", 0.5, 0.3333, 0.2334], ["N", 0.6667, 0.6667, 0.2334], ["N", 0.8333, 1.0, 0.2334], ["N", 0.6667, 0.1667, 0.2334], ["N", 0.8333, 0.5, 0.2334], ["N", 0.0, 0.8333, 0.2334], ["N", 1.0, 0.3333, 0.2334], ["H", 0.3333, 1.0, 0.255], ["H", 0.1667, 0.1667, 0.255], ["H", 0.3333, 0.5, 0.255], ["H", 0.5, 0.8333, 0.255], ["H", 0.6667, 0.6667, 0.255], ["H", 0.6667, 0.1667, 0.255], ["H", 0.8333, 0.5, 0.255], ["H", 0.0, 0.8333, 0.255], ["H", 1.0, 0.3333, 0.255], ["O", 0.7678, 0.9265, 0.9071], ["O", 0.0386, 0.4952, 0.6321], ["Zr", 0.0512, 0.8123, 0.7632], ["O", 0.5935, 0.5765, 0.7256], ["O", 0.4731, 0.2426, 0.7944], ["Zr", 0.7956, 0.5985, 0.7118], ["Zr", 0.1204, 0.1659, 0.9339], ["O", 0.2233, 0.5862, 0.8454], ["O", 0.4382, 0.5094, 0.7721], ["O", 0.85, 0.6904, 0.6299], ["Zr", 0.6525, 0.5256, 0.9368], ["O", 0.2432, 0.8475, 0.7737], ["O", 0.8449, 0.9123, 0.8503], ["O", 0.5237, 0.583, 0.9124], ["Zr", 0.7659, 0.8947, 0.7165], ["Zr", 0.5152, 0.0004, 0.8779], ["Y", 0.6784, 0.7263, 0.8828], ["Zr", 0.6796, 0.0023, 0.6606], ["O", 0.9898, 0.4925, 0.9595], ["O", 0.3521, 0.2035, 0.6315], ["O", 0.1685, 0.3337, 0.6321], ["O", 0.3764, 0.039, 0.903], ["O", 0.4907, 0.8659, 0.9094], ["O", 0.3464, 0.8972, 0.8534], ["O", 0.4931, 0.07, 0.7396], ["O", 0.7506, 0.5647, 0.7817], ["Y", 0.8432, 0.3775, 0.6563], ["O", 0.9842, 0.6327, 0.7385], ["Zr", 0.1014, 0.5912, 0.8795], ["O", 0.4754, 0.2513, 0.6953], ["O", 0.621, 0.8283, 0.751], ["O", 0.2165, 0.0908, 0.8436], ["Zr", 0.2224, 0.5128, 0.6553], ["O", 0.8144, 0.7698, 0.6892], ["Zr", 0.7076, 0.6858, 0.6528], ["O", 0.6829, 0.8455, 0.633], ["O", 0.1209, 0.7502, 0.9053], ["O", 0.2289, 0.575, 0.9085], ["O", 0.3395, 0.6838, 0.6321], ["O", 0.9005, 0.4345, 0.8872], ["O", 0.6504, 0.3388, 0.6335], ["Zr", 0.3418, 0.3129, 0.7847], ["O", 0.0061, 0.6112, 0.7953], ["Zr", 0.6818, 0.9216, 0.8236], ["Y", 0.4567, 0.8844, 0.7633], ["Y", 0.8721, 0.3247, 0.9331], ["O", 0.3335, 0.1663, 0.9571], ["O", 0.8787, 0.0855, 0.7362], ["O", 0.5025, 0.9776, 0.6362], ["O", 0.2766, 0.3219, 0.9096], ["Zr", 0.8863, 0.0826, 0.8792], ["O", 0.6349, 0.7261, 0.8079], ["O", 0.7078, 0.1822, 0.6836], ["Zr", 0.6139, 0.2097, 0.8126], ["Zr", 0.8629, 0.4615, 0.7707], ["O", 0.0764, 0.0135, 0.9034], ["O", 0.7669, 0.4023, 0.8274], ["O", 0.047, 0.203, 0.8535], ["O", 0.7239, 0.4047, 0.7355], ["Zr", 0.3398, 0.5047, 0.9344], ["O", 0.5346, 0.7665, 0.8532], ["O", 0.3731, 0.7153, 0.797], ["O", 0.4913, 0.0014, 0.9589], ["O", 0.8358, 0.7716, 0.7429], ["Zr", 0.7062, 0.3928, 0.871], ["Zr", 0.2746, 0.0893, 0.7129], ["Y", 0.2607, 0.2798, 0.8642], ["Zr", 0.0815, 0.5307, 0.7143], ["O", 0.6927, 0.557, 0.8578], ["O", 0.0507, 0.7123, 0.8513], ["O", 0.9119, 0.5235, 0.691], ["O", 0.157, 0.8294, 0.9615], ["O", 0.2684, 0.5531, 0.7286], ["O", 0.8111, 0.6558, 0.9636], ["O", 0.183, 0.1387, 0.6854], ["Zr", 0.4787, 0.3493, 0.6569], ["O", 0.5642, 0.1981, 0.8554], ["O", 0.1237, 0.2213, 0.7857], ["O", 0.9899, 0.3939, 0.7489], ["O", 0.3092, 0.9532, 0.691], ["O", 0.993, 0.8506, 0.801], ["O", 0.6611, 0.1476, 0.9121], ["Zr", 0.4076, 0.6138, 0.8261], ["O", 0.6501, 0.8288, 0.9631], ["O", 0.5681, 0.004, 0.8042], ["O", 0.8421, 0.1726, 0.6347], ["O", 0.4877, 0.4928, 0.9625], ["Y", 0.2923, 0.7851, 0.9353], ["O", 0.1249, 0.9791, 0.7404], ["Zr", 0.9373, 0.2023, 0.7686], ["O", 0.6697, 0.5083, 0.6761], ["Y", 0.1851, 0.931, 0.8747], ["O", 0.8518, 0.0193, 0.6803], ["O", 0.5274, 0.524, 0.6315], ["O", 0.2145, 0.6603, 0.6815], ["Y", 0.8535, 0.6458, 0.8236], ["O", 0.1821, 0.8478, 0.6317], ["O", 0.6605, 0.3406, 0.9587], ["Y", 0.2108, 0.751, 0.8168], ["Zr", 0.4949, 0.1712, 0.9349], ["O", 0.8465, 0.0469, 0.7989], ["O", 0.8007, 0.6613, 0.9096], ["O", 0.3365, 0.6504, 0.9618], ["Y", 0.0292, 0.047, 0.8191], ["O", 0.3573, 0.4084, 0.8263], ["O", 0.803, 0.1432, 0.9614], ["O", 0.1821, 0.3387, 0.9604], ["O", 0.0081, 0.0008, 0.9608], ["Y", 0.9821, 0.8105, 0.9363], ["Zr", 0.3846, 0.468, 0.7222], ["Zr", 0.6482, 0.6669, 0.7672], ["O", 0.3581, 0.4491, 0.679], ["Y", 0.0425, 0.1879, 0.6671], ["O", 0.0542, 0.3796, 0.6841], ["Zr", 0.6607, 0.9693, 0.9378], ["Zr", 0.31, 0.8458, 0.6584], ["O", 0.587, 0.3557, 0.9077], ["Zr", 0.6148, 0.2214, 0.7156], ["O", 0.596, 0.8649, 0.6922], ["O", 0.3244, 0.2789, 0.7407], ["O", 0.7139, 0.0608, 0.8576], ["O", 0.9791, 0.2098, 0.9136], ["O", 0.7813, 0.2561, 0.7829]]}, "structure_after_r2scan": {"lattice_angstrom": [[9.567, 5.524, 0.0], [-9.567, 5.524, 0.0], [0.0, 0.0, 47.258]], "sites_fractional": [["Ga", 0.0106, 0.5047, 0.5943], ["Ga", 0.1712, 0.8369, 0.5939], ["Ga", 0.0024, 0.0006, 0.5858], ["Ga", 0.1687, 0.3363, 0.5934], ["Ga", 0.3379, 0.6728, 0.5933], ["Ga", 0.3388, 0.1709, 0.5944], ["Ga", 0.5043, 0.5052, 0.5927], ["Ga", 0.6693, 0.8363, 0.5938], ["Ga", 0.5023, 0.0013, 0.5964], ["Ga", 0.6643, 0.3355, 0.5949], ["Ga", 0.8376, 0.6682, 0.5922], ["Ga", 0.8384, 0.1727, 0.5952], ["N", 0.1715, 0.6719, 0.5796], ["N", 0.3392, 0.0047, 0.5809], ["N", 0.1701, 0.1691, 0.5801], ["N", 0.3359, 0.5037, 0.5802], ["N", 0.5049, 0.8384, 0.5803], ["N", 0.5024, 0.338, 0.5794], ["N", 0.6714, 0.6722, 0.5794], ["N", 0.8361, 0.0044, 0.5802], ["N", 0.6683, 0.1681, 0.5818], ["N", 0.838, 0.5, 0.581], ["N", 0.0052, 0.8354, 0.579], ["N", 0.0023, 0.3342, 0.5797], ["Ga", 0.167, 0.6669, 0.5388], ["Ga", 0.335, 0.0008, 0.5395], ["Ga", 0.1695, 0.1693, 0.5381], ["Ga", 0.3339, 0.501, 0.5389], ["Ga", 0.5002, 0.8344, 0.5391], ["Ga", 0.501, 0.3342, 0.5388], ["Ga", 0.6668, 0.6673, 0.5386], ["Ga", 0.8315, 0.0008, 0.5382], ["Ga", 0.6661, 0.1665, 0.54], ["Ga", 0.8338, 0.4989, 0.5394], ["Ga", 0.0009, 0.8317, 0.5376], ["Ga", 0.9998, 0.3334, 0.5389], ["N", 0.0, 0.5, 0.5252], ["N", 0.1667, 0.8333, 0.5252], ["N", 0.0, 0.0, 0.5252], ["N", 0.1667, 0.3333, 0.5252], ["N", 0.3333, 0.6667, 0.5252], ["N", 0.3333, 0.1667, 0.5252], ["N", 0.5, 0.5, 0.5252], ["N", 0.6667, 0.8333, 0.5252], ["N", 0.5, 0.0, 0.5252], ["N", 0.6667, 0.3333, 0.5252], ["N", 0.8333, 0.6667, 0.5252], ["N", 0.8333, 0.1667, 0.5252], ["Ga", 0.0, 0.5, 0.4838], ["Ga", 0.1667, 0.8333, 0.4838], ["Ga", 0.0, 0.0, 0.4838], ["Ga", 0.1667, 0.3333, 0.4838], ["Ga", 0.3333, 0.6667, 0.4838], ["Ga", 0.3333, 0.1667, 0.4838], ["Ga", 0.5, 0.5, 0.4838], ["Ga", 0.6667, 0.8333, 0.4838], ["Ga", 0.5, 0.0, 0.4838], ["Ga", 0.6667, 0.3333, 0.4838], ["Ga", 0.8333, 0.6667, 0.4838], ["Ga", 0.8333, 0.1667, 0.4838], ["N", 0.1667, 0.6667, 0.4703], ["N", 0.3333, 1.0, 0.4703], ["N", 0.1667, 0.1667, 0.4703], ["N", 0.3333, 0.5, 0.4703], ["N", 0.5, 0.8333, 0.4703], ["N", 0.5, 0.3333, 0.4703], ["N", 0.6667, 0.6667, 0.4703], ["N", 0.8333, 1.0, 0.4703], ["N", 0.6667, 0.1667, 0.4703], ["N", 0.8333, 0.5, 0.4703], ["N", 0.0, 0.8333, 0.4703], ["N", 1.0, 0.3333, 0.4703], ["Ga", 0.1667, 0.6667, 0.4288], ["Ga", 0.3333, 1.0, 0.4288], ["Ga", 0.1667, 0.1667, 0.4288], ["Ga", 0.3333, 0.5, 0.4288], ["Ga", 0.5, 0.8333, 0.4288], ["Ga", 0.5, 0.3333, 0.4288], ["Ga", 0.6667, 0.6667, 0.4288], ["Ga", 0.8333, 1.0, 0.4288], ["Ga", 0.6667, 0.1667, 0.4288], ["Ga", 0.8333, 0.5, 0.4288], ["Ga", 0.0, 0.8333, 0.4288], ["Ga", 1.0, 0.3333, 0.4288], ["N", 0.0, 0.5, 0.4153], ["N", 0.1667, 0.8333, 0.4153], ["N", 0.0, 0.0, 0.4153], ["N", 0.1667, 0.3333, 0.4153], ["N", 0.3333, 0.6667, 0.4153], ["N", 0.3333, 0.1667, 0.4153], ["N", 0.5, 0.5, 0.4153], ["N", 0.6667, 0.8333, 0.4153], ["N", 0.5, 0.0, 0.4153], ["N", 0.6667, 0.3333, 0.4153], ["N", 0.8333, 0.6667, 0.4153], ["N", 0.8333, 0.1667, 0.4153], ["Ga", 0.0, 0.5, 0.3739], ["Ga", 0.1667, 0.8333, 0.3739], ["Ga", 0.0, 0.0, 0.3739], ["Ga", 0.1667, 0.3333, 0.3739], ["Ga", 0.3333, 0.6667, 0.3739], ["Ga", 0.3333, 0.1667, 0.3739], ["Ga", 0.5, 0.5, 0.3739], ["Ga", 0.6667, 0.8333, 0.3739], ["Ga", 0.5, 0.0, 0.3739], ["Ga", 0.6667, 0.3333, 0.3739], ["Ga", 0.8333, 0.6667, 0.3739], ["Ga", 0.8333, 0.1667, 0.3739], ["N", 0.1667, 0.6667, 0.3603], ["N", 0.3333, 1.0, 0.3603], ["N", 0.1667, 0.1667, 0.3603], ["N", 0.3333, 0.5, 0.3603], ["N", 0.5, 0.8333, 0.3603], ["N", 0.5, 0.3333, 0.3603], ["N", 0.6667, 0.6667, 0.3603], ["N", 0.8333, 1.0, 0.3603], ["N", 0.6667, 0.1667, 0.3603], ["N", 0.8333, 0.5, 0.3603], ["N", 0.0, 0.8333, 0.3603], ["N", 1.0, 0.3333, 0.3603], ["H", 0.3333, 1.0, 0.3388], ["H", 0.1667, 0.1667, 0.3388], ["H", 0.3333, 0.5, 0.3388], ["H", 0.5, 0.8333, 0.3388], ["H", 0.6667, 0.6667, 0.3388], ["H", 0.6667, 0.1667, 0.3388], ["H", 0.8333, 0.5, 0.3388], ["H", 0.0, 0.8333, 0.3388], ["H", 1.0, 0.3333, 0.3388], ["Ga", 0.9967, 0.4985, 0.998], ["Ga", 0.1613, 0.8303, 0.0001], ["Ga", 0.9962, 0.9968, 0.0002], ["Ga", 0.164, 0.3333, 0.0002], ["Ga", 0.3308, 0.6638, 0.0008], ["Ga", 0.3288, 0.1648, 0.9975], ["Ga", 0.4942, 0.497, 0.0017], ["Ga", 0.6613, 0.8287, 0.0019], ["Ga", 0.4951, 0.9982, 0.9998], ["Ga", 0.6646, 0.3338, 0.9994], ["Ga", 0.8268, 0.6622, 0.0023], ["Ga", 0.828, 0.1618, 0.0004], ["N", 0.1632, 0.664, 0.0133], ["N", 0.3291, 0.9998, 0.0127], ["N", 0.1647, 0.1654, 0.0128], ["N", 0.3288, 0.4976, 0.0145], ["N", 0.4949, 0.8332, 0.0141], ["N", 0.4952, 0.3288, 0.0131], ["N", 0.6605, 0.6627, 0.015], ["N", 0.8309, 0.9971, 0.0139], ["N", 0.6619, 0.1656, 0.0131], ["N", 0.8304, 0.4965, 0.0138], ["N", 0.9953, 0.8307, 0.0139], ["N", 0.9961, 0.3301, 0.0129], ["Ga", 0.1658, 0.666, 0.0545], ["Ga", 0.3329, 0.0005, 0.0543], ["Ga", 0.1672, 0.1668, 0.0543], ["Ga", 0.3326, 0.4998, 0.0553], ["Ga", 0.499, 0.8336, 0.0551], ["Ga", 0.4992, 0.332, 0.0545], ["Ga", 0.6659, 0.6662, 0.0556], ["Ga", 0.8336, 0.0, 0.055], ["Ga", 0.6659, 0.1667, 0.0546], ["Ga", 0.8333, 0.499, 0.0548], ["Ga", 0.9997, 0.8333, 0.055], ["Ga", 0.9997, 0.3333, 0.0543], ["N", 0.0, 0.5, 0.0685], ["N", 0.1667, 0.8333, 0.0685], ["N", 0.0, 0.0, 0.0685], ["N", 0.1667, 0.3333, 0.0685], ["N", 0.3333, 0.6667, 0.0685], ["N", 0.3333, 0.1667, 0.0685], ["N", 0.5, 0.5, 0.0685], ["N", 0.6667, 0.8333, 0.0685], ["N", 0.5, 0.0, 0.0685], ["N", 0.6667, 0.3333, 0.0685], ["N", 0.8333, 0.6667, 0.0685], ["N", 0.8333, 0.1667, 0.0685], ["Ga", 0.0, 0.5, 0.1099], ["Ga", 0.1667, 0.8333, 0.1099], ["Ga", 0.0, 0.0, 0.1099], ["Ga", 0.1667, 0.3333, 0.1099], ["Ga", 0.3333, 0.6667, 0.1099], ["Ga", 0.3333, 0.1667, 0.1099], ["Ga", 0.5, 0.5, 0.1099], ["Ga", 0.6667, 0.8333, 0.1099], ["Ga", 0.5, 0.0, 0.1099], ["Ga", 0.6667, 0.3333, 0.1099], ["Ga", 0.8333, 0.6667, 0.1099], ["Ga", 0.8333, 0.1667, 0.1099], ["N", 0.1667, 0.6667, 0.1235], ["N", 0.3333, 1.0, 0.1235], ["N", 0.1667, 0.1667, 0.1235], ["N", 0.3333, 0.5, 0.1235], ["N", 0.5, 0.8333, 0.1235], ["N", 0.5, 0.3333, 0.1235], ["N", 0.6667, 0.6667, 0.1235], ["N", 0.8333, 1.0, 0.1235], ["N", 0.6667, 0.1667, 0.1235], ["N", 0.8333, 0.5, 0.1235], ["N", 0.0, 0.8333, 0.1235], ["N", 1.0, 0.3333, 0.1235], ["Ga", 0.1667, 0.6667, 0.1649], ["Ga", 0.3333, 1.0, 0.1649], ["Ga", 0.1667, 0.1667, 0.1649], ["Ga", 0.3333, 0.5, 0.1649], ["Ga", 0.5, 0.8333, 0.1649], ["Ga", 0.5, 0.3333, 0.1649], ["Ga", 0.6667, 0.6667, 0.1649], ["Ga", 0.8333, 1.0, 0.1649], ["Ga", 0.6667, 0.1667, 0.1649], ["Ga", 0.8333, 0.5, 0.1649], ["Ga", 0.0, 0.8333, 0.1649], ["Ga", 1.0, 0.3333, 0.1649], ["N", 0.0, 0.5, 0.1784], ["N", 0.1667, 0.8333, 0.1784], ["N", 0.0, 0.0, 0.1784], ["N", 0.1667, 0.3333, 0.1784], ["N", 0.3333, 0.6667, 0.1784], ["N", 0.3333, 0.1667, 0.1784], ["N", 0.5, 0.5, 0.1784], ["N", 0.6667, 0.8333, 0.1784], ["N", 0.5, 0.0, 0.1784], ["N", 0.6667, 0.3333, 0.1784], ["N", 0.8333, 0.6667, 0.1784], ["N", 0.8333, 0.1667, 0.1784], ["Ga", 0.0, 0.5, 0.2198], ["Ga", 0.1667, 0.8333, 0.2198], ["Ga", 0.0, 0.0, 0.2198], ["Ga", 0.1667, 0.3333, 0.2198], ["Ga", 0.3333, 0.6667, 0.2198], ["Ga", 0.3333, 0.1667, 0.2198], ["Ga", 0.5, 0.5, 0.2198], ["Ga", 0.6667, 0.8333, 0.2198], ["Ga", 0.5, 0.0, 0.2198], ["Ga", 0.6667, 0.3333, 0.2198], ["Ga", 0.8333, 0.6667, 0.2198], ["Ga", 0.8333, 0.1667, 0.2198], ["N", 0.1667, 0.6667, 0.2334], ["N", 0.3333, 1.0, 0.2334], ["N", 0.1667, 0.1667, 0.2334], ["N", 0.3333, 0.5, 0.2334], ["N", 0.5, 0.8333, 0.2334], ["N", 0.5, 0.3333, 0.2334], ["N", 0.6667, 0.6667, 0.2334], ["N", 0.8333, 1.0, 0.2334], ["N", 0.6667, 0.1667, 0.2334], ["N", 0.8333, 0.5, 0.2334], ["N", 0.0, 0.8333, 0.2334], ["N", 1.0, 0.3333, 0.2334], ["H", 0.3333, 1.0, 0.255], ["H", 0.1667, 0.1667, 0.255], ["H", 0.3333, 0.5, 0.255], ["H", 0.5, 0.8333, 0.255], ["H", 0.6667, 0.6667, 0.255], ["H", 0.6667, 0.1667, 0.255], ["H", 0.8333, 0.5, 0.255], ["H", 0.0, 0.8333, 0.255], ["H", 1.0, 0.3333, 0.255], ["O", 0.7701, 0.9155, 0.9094], ["O", 0.0374, 0.4962, 0.6322], ["Zr", 0.0511, 0.8116, 0.7637], ["O", 0.5945, 0.5799, 0.7255], ["O", 0.4725, 0.2429, 0.7954], ["Zr", 0.7955, 0.6014, 0.7119], ["Zr", 0.132, 0.1649, 0.9352], ["O", 0.2226, 0.5865, 0.846], ["O", 0.4381, 0.5084, 0.7713], ["O", 0.8489, 0.6943, 0.6301], ["Zr", 0.6471, 0.5196, 0.9372], ["O", 0.2443, 0.8507, 0.7746], ["O", 0.8492, 0.9015, 0.8504], ["O", 0.5196, 0.58, 0.9129], ["Zr", 0.7618, 0.8939, 0.7169], ["Zr", 0.5182, 0.9971, 0.8782], ["Y", 0.6729, 0.721, 0.8834], ["Zr", 0.6763, 0.0027, 0.6609], ["O", 0.9828, 0.4826, 0.9601], ["O", 0.3513, 0.2034, 0.632], ["O", 0.1701, 0.3371, 0.6321], ["O", 0.3733, 0.0321, 0.9038], ["O", 0.4925, 0.863, 0.9097], ["O", 0.3459, 0.8949, 0.854], ["O", 0.4989, 0.0751, 0.7405], ["O", 0.7511, 0.5687, 0.782], ["Y", 0.8446, 0.3775, 0.6564], ["O", 0.9836, 0.6336, 0.7383], ["Zr", 0.098, 0.5912, 0.8797], ["O", 0.4707, 0.2549, 0.6956], ["O", 0.6167, 0.8277, 0.7509], ["O", 0.2221, 0.0937, 0.8437], ["Zr", 0.2257, 0.5135, 0.6562], ["O", 0.8143, 0.7725, 0.6892], ["Zr", 0.7064, 0.689, 0.6531], ["O", 0.6848, 0.8486, 0.6329], ["O", 0.1174, 0.7507, 0.9055], ["O", 0.223, 0.5731, 0.9089], ["O", 0.3384, 0.6824, 0.6324], ["O", 0.8988, 0.4356, 0.8881], ["O", 0.6516, 0.3411, 0.6336], ["Zr", 0.3421, 0.3132, 0.7849], ["O", 0.0044, 0.6119, 0.7953], ["Zr", 0.6887, 0.9229, 0.8257], ["Y", 0.4612, 0.892, 0.7655], ["Y", 0.8763, 0.3197, 0.9323], ["O", 0.3273, 0.1633, 0.9568], ["O", 0.8699, 0.0805, 0.7381], ["O", 0.4998, 0.9772, 0.6362], ["O", 0.2776, 0.3217, 0.9097], ["Zr", 0.9025, 0.0689, 0.882], ["O", 0.6334, 0.7278, 0.808], ["O", 0.7013, 0.1817, 0.6832], ["Zr", 0.6155, 0.2119, 0.8134], ["Zr", 0.8604, 0.463, 0.7708], ["O", 0.0679, 0.0141, 0.902], ["O", 0.766, 0.4053, 0.8283], ["O", 0.0502, 0.1986, 0.8545], ["O", 0.7213, 0.4066, 0.7356], ["Zr", 0.3361, 0.5051, 0.9346], ["O", 0.5332, 0.7658, 0.8538], ["O", 0.3702, 0.7153, 0.797], ["O", 0.488, 0.9988, 0.9594], ["O", 0.8344, 0.7741, 0.7431], ["Zr", 0.7068, 0.3954, 0.8716], ["Zr", 0.2694, 0.0906, 0.7127], ["Y", 0.2656, 0.2828, 0.8641], ["Zr", 0.0771, 0.5273, 0.7144], ["O", 0.6861, 0.5551, 0.8578], ["O", 0.0488, 0.7131, 0.8516], ["O", 0.9079, 0.5202, 0.6912], ["O", 0.1505, 0.8235, 0.9615], ["O", 0.2614, 0.5417, 0.7279], ["O", 0.8067, 0.653, 0.9637], ["O", 0.1697, 0.1342, 0.6863], ["Zr", 0.4811, 0.3518, 0.6568], ["O", 0.5722, 0.1959, 0.8563], ["O", 0.1244, 0.2217, 0.786], ["O", 0.9845, 0.3922, 0.7488], ["O", 0.3115, 0.9584, 0.6907], ["O", 0.9952, 0.8519, 0.8013], ["O", 0.6572, 0.1441, 0.9135], ["Zr", 0.406, 0.6158, 0.8263], ["O", 0.6449, 0.8268, 0.9639], ["O", 0.5723, 0.0057, 0.8066], ["O", 0.8415, 0.1708, 0.6346], ["O", 0.4834, 0.491, 0.9628], ["Y", 0.2909, 0.7876, 0.935], ["O", 0.1265, 0.9792, 0.7411], ["Zr", 0.9362, 0.2034, 0.7696], ["O", 0.6684, 0.511, 0.6763], ["Y", 0.1861, 0.9312, 0.8746], ["O", 0.8481, 0.0249, 0.6817], ["O", 0.5274, 0.5267, 0.6315], ["O", 0.2129, 0.6606, 0.6819], ["Y", 0.8506, 0.6494, 0.8242], ["O", 0.1789, 0.8472, 0.6321], ["O", 0.6514, 0.3382, 0.9594], ["Y", 0.2081, 0.75, 0.8172], ["Zr", 0.4952, 0.1682, 0.9348], ["O", 0.8496, 0.052, 0.8006], ["O", 0.7952, 0.6512, 0.9096], ["O", 0.3321, 0.6507, 0.9618], ["Y", 0.0332, 0.0487, 0.8194], ["O", 0.3565, 0.4106, 0.826], ["O", 0.8001, 0.1406, 0.9618], ["O", 0.1807, 0.3365, 0.9606], ["O", 0.0092, 0.998, 0.9609], ["Y", 0.9749, 0.8045, 0.9359], ["Zr", 0.385, 0.4649, 0.7222], ["Zr", 0.6466, 0.6685, 0.7673], ["O", 0.3587, 0.4493, 0.6787], ["Y", 0.0366, 0.1867, 0.6659], ["O", 0.0508, 0.3786, 0.6834], ["Zr", 0.6612, 0.9663, 0.9381], ["Zr", 0.3077, 0.8458, 0.6587], ["O", 0.5821, 0.3504, 0.9077], ["Zr", 0.612, 0.2242, 0.7155], ["O", 0.5915, 0.8596, 0.691], ["O", 0.3244, 0.2763, 0.7408], ["O", 0.7211, 0.0485, 0.8614], ["O", 0.9812, 0.203, 0.9151], ["O", 0.7823, 0.2596, 0.784]]}, "definitions": "The barrier for holes is the channel's valence edge less the insulator's, and that for electrons is the insulator's conduction edge less the channel's. By our own rule, the glass's valence edge passes over one filled level for every 20 anions, which in oxides usually puts it 0.2 to 0.7 eV under the highest, and with nitrogen can put it further. Its conduction edge passes over up to as many empty levels that are spread over fewer than ten atoms.", "run_times": ["r²SCAN and HSE06 on the channel's crystal (4 atoms): 11 s on 16 vCPUs (Intel Xeon).", "melt, quench and vibrations of the glass with PET-MAD, 6 runs (97 atoms): 1,928 to 1,986 s each on 4 vCPUs (AMD EPYC).", "r²SCAN relaxation of the glass in the DFT code, 6 runs (97 atoms): 87 to 364 s each on 16 vCPUs (AMD EPYC, Intel Xeon).", "levels of the glass in the DFT code, once with HSE06 and twice with dielectric-dependent PBE0, 6 runs (97 atoms): 186 to 723 s each on 16 vCPUs (AMD EPYC, Intel Xeon).", "melt and quench of the insulator on the channel with PET-MAD, 10 runs (291 atoms): 1,089 to 2,167 s each on 16 vCPUs (AMD EPYC).", "r²SCAN relaxation of the stack in the DFT code, 10 runs (381 atoms): 472 to 1,121 s each on 16 vCPUs (Intel Xeon)."]}